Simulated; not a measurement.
{"property": "segregation of a dopant, solute or vacancy to a planar fault", "host": "Al", "host_structure": "fcc", "fault": "intrinsic stacking fault on (1 1 1)", "guest": "Hf on a site of Al", "series": ["Guests on sites of Al at the intrinsic stacking fault on (1 1 1) in fcc Al"], "definition": "A segregation energy is that of the cell with the guest at a site, less that with it at the reference, 12.7 Å from the fault's middle. A negative one means that the fault binds the guest.", "method": "r²SCAN in VASP 6.6.1, with plane waves and PAW, in a fixed periodic cell of 132 sites, in which the faults lie 25 Å apart and the guest 9.8 Å from its images. The learned potential PET-MAD, which knows no charge, relaxed 15 starts, with the guest or its neighbours pushed off each site. r²SCAN relaxed every atom, from each ideal site, with no shake to break a start's symmetry. It took the PAW files Al and Hf_sv_GW, and our own optimiser moved the atoms. Any Bader charges are critic2's, on VASP's grid, and any moments are within the PAW spheres. The plane waves had a cutoff of 390 eV, with Gaussian smearing of 0.2 eV, and energies are taken to zero width. It was relaxed on 4×4×1 k-points, and its energy is on 10×10×3. Each final structure was run with and without spin, on the coarser mesh, and the lower state kept. PBEsol and RPBE repeated the main sites as single points on r²SCAN's structures, at 390 and 390 eV. The structures were scaled by 1.007 for PBEsol and 1.018 for RPBE, which brings the pure host to that functional's own volume. There is no spin–orbit coupling, and no vibration or temperature. Neighbours are listed out to 3.44 Å, or to 1.22 times the nearest one's distance if that is more. The clean fault's and the perfect crystal's values are from smaller cells, with their own meshes and cutoffs.", "known_errors": "No segregation energy has been checked directly. The changes that they imply in an intrinsic fault's energy missed their check against four measured alloys of Cu and Ag, with 5 to 10% of solute: all fell, as measured, but the median error was 75% (8 mJ/m²), and the three of Cu fell too far. Wider or longer cells, or denser k-meshes, moved the energies of ten substitutional solutes in nonmagnetic elemental metals by 0.005 eV (5%) on average, and at most by 0.02. Larger cells weren't tried in compounds. A search with three times the starts and no symmetry changed one of 13 cases drawn at random, none of them an interstitial, by over 0.01 eV. That was Ni in TiN, by 0.06, which can leave its site in several directions. A metal's expansion is an estimate, corrected by the finer mesh's stress and a guessed stiffness, and can differ by 0.05 Å from its relaxed structure's. Any checks and tests that are quoted were made in another program, our DFT code, on like cells. On six nonmagnetic solutes in metals, the two programs' segregation energies differed on average by 0.005 eV (6%) in r²SCAN, and 0.006 (9%) in PBEsol and RPBE.", "doubts": ["Some of these results are doubtful; see the notes after them."], "segregation_energy_on_the_site_nearest_the_fault's_middle_eV": {"r2SCAN": -0.189, "PBEsol": -0.14, "RPBE": -0.136}, "agreement": "The methods agree on the sign. They span 0.053, or 34% of their mean size.", "sites": [{"height_ang": -1.17, "segregation_energy_eV": {"r2SCAN": -0.189, "PBEsol": -0.14, "RPBE": -0.136}, "r2SCAN": {"without_the_guest": {"stacking": "hexagonal", "neighbours_ang": "6 Al at 2.821, 3 Al at 2.832, 3 Al at 2.846"}, "neighbours_ang": "3 Al at 2.841, 6 Al at 2.863, 3 Al at 2.901", "move_off_the_site_ang": 0.09, "bader_charge_e": 0.7, "segregation_on_the_coarser_mesh_eV": -0.167}}, {"height_ang": -3.48, "segregation_energy_eV": {"r2SCAN": -0.126, "PBEsol": -0.062, "RPBE": -0.055}, "r2SCAN": {"without_the_guest": {"stacking": "cubic", "neighbours_ang": "3 Al at 2.816, 6 Al at 2.821, 3 Al at 2.832"}, "neighbours_ang": "3 Al at 2.835, 6 Al at 2.863, 3 Al at 2.891", "move_off_the_site_ang": 0.09, "bader_charge_e": 0.6, "segregation_on_the_coarser_mesh_eV": -0.109}}, {"height_ang": -5.78, "segregation_energy_eV": {"r2SCAN": 0.031}, "r2SCAN": {"without_the_guest": {"stacking": "cubic", "neighbours_ang": "3 Al at 2.816, 9 Al at 2.821"}, "neighbours_ang": "3 Al at 2.849, 6 Al at 2.856, 3 Al at 2.861", "move_off_the_site_ang": 0.01, "bader_charge_e": 0.6, "segregation_on_the_coarser_mesh_eV": 0.043}}, {"height_ang": -10.39, "segregation_energy_eV": {"r2SCAN": -0.039}, "r2SCAN": {"without_the_guest": {"stacking": "cubic", "neighbours_ang": "12 Al at 2.822"}, "neighbours_ang": "9 Al at 2.854, 3 Al at 2.859", "move_off_the_site_ang": 0.0, "bader_charge_e": 0.6, "segregation_on_the_coarser_mesh_eV": -0.03}}, {"height_ang": -12.69, "role": "the reference", "stands_at_eV": 0.0, "r2SCAN": {"without_the_guest": {"stacking": "cubic", "neighbours_ang": "12 Al at 2.822"}, "neighbours_ang": "6 Al at 2.855, 6 Al at 2.860", "move_off_the_site_ang": 0.0, "bader_charge_e": 0.6}}], "change_in_the_fault's_energy_for_each_percent_of_those_sites_mJ_per_m2": {"about": "It's an estimate for dilute guests spread at random, with no segregation. One part sums the energies on the 6 atomic planes of Al nearest the fault, and is uncertain by about 5.4, from the reference alone. The other is from the clean fault's energies in our DFT code under biaxial strains of ±2%, as each per cent changes the lattice by +0.155%, taken as alike along all axes.", "r2SCAN": -13.2, "its_parts": {"from_the_sites": -13.2, "from_the_lattice": 0.0}}, "relaxation_volume_at_the_reference_from_the_cell's_pressure_r2SCAN_ang3": 7.4, "clean_fault_r2SCAN": {"energy_mJ_per_m2": 161, "expansion_along_the_normal_ang": 0.05, "volume_for_each_site_ang3": 15.9}, "perfect_crystal_r2SCAN": {"space_group": "Fm-3m (225)", "unstrained_cell_to_which_the_indices_refer": {"a_ang": 3.989, "b_ang": 3.989, "c_ang": 3.989, "alpha": 90.0, "beta": 90.0, "gamma": 90.0}, "bulk_modulus_at_fixed_shape_and_sites_GPa": 93}, "structures_r2SCAN": {"about": "The atoms are those nearest the guest, in Å from it, with z along the fault's normal.", "cell_ang": [[8.462, -4.885, 0.0], [0.0, 9.771, 0.0], [0.0, 0.0, 25.387]], "at_a_height_of_-1.17_ang": ["Hf 0.000 0.000 0.000", "Al 1.452 0.838 2.294", "Al 0.000 -1.676 2.294", "Al -1.452 0.838 2.294", "Al 1.433 2.477 -0.085", "Al 2.862 0.002 -0.085", "Al -1.429 -2.480 -0.085", "Al 1.429 -2.480 -0.085", "Al -2.862 0.002 -0.085", "Al -1.433 2.477 -0.085", "Al 1.417 0.818 -2.396", "Al 0.000 -1.636 -2.396", "Al -1.417 0.818 -2.396", "Al -2.841 -1.640 2.249", "Al 2.841 -1.640 2.249", "Al 0.000 3.280 2.249", "Al -2.843 -1.641 -2.410", "Al 2.843 -1.641 -2.410", "Al 0.000 3.283 -2.410", "Al 0.000 0.000 4.601", "Al 1.414 -4.078 2.249", "Al -2.825 3.263 2.249", "Al -4.223 -2.438 -0.097", "Al 0.000 4.877 -0.097", "Al 4.223 -2.438 -0.097", "Al 2.810 3.258 -2.417", "Al 4.226 0.805 -2.417", "Al -1.416 -4.062 -2.417", "Al 1.416 -4.062 -2.417", "Al -4.226 0.805 -2.417"], "at_the_reference": ["Hf 0.000 0.000 0.000", "Al 1.427 2.472 0.000", "Al 2.855 0.000 0.000", "Al -1.427 -2.472 0.000", "Al 1.427 -2.472 0.000", "Al -2.855 0.000 0.000", "Al -1.427 2.472 0.000", "Al 1.428 0.825 -2.336", "Al -1.428 -0.825 2.336", "Al 1.428 -0.825 2.336", "Al 0.000 -1.649 -2.336", "Al 0.000 1.649 2.336", "Al -1.428 0.825 -2.336", "Al 2.839 1.639 2.320", "Al -2.839 -1.639 -2.320", "Al 0.000 -3.278 2.320", "Al 2.839 -1.639 -2.320", "Al -2.839 1.639 2.320", "Al 0.000 3.278 -2.320", "Al -4.231 -2.443 0.000", "Al 0.000 -4.885 0.000", "Al -4.231 2.443 0.000", "Al -4.227 -0.806 2.324", "Al 2.812 3.258 -2.324", "Al -2.812 -3.258 2.324", "Al 4.227 0.806 -2.324", "Al -1.416 -4.064 -2.324", "Al 2.812 -3.258 2.324", "Al 1.416 -4.064 -2.324", "Al 4.227 -0.806 2.324"]}, "notes_on_the_results": {"doubts": ["The two farthest sites differ by 0.039 eV, or 21% of the largest energy near the fault, so the reference is that uncertain."]}, "run_times": ["r²SCAN relaxation of the perfect crystal, in VASP (1 atoms): 258 s on 16 vCPUs (AMD EPYC).", "r²SCAN relaxation of a fault, with single points of it and of the perfect crystal, in VASP (11 atoms): 968 s on 32 vCPUs (AMD EPYC).", "a search of a guest's sites and forms on the learned potential PET-MAD (132 atoms): 58 s on 16 vCPUs (AMD EPYC).", "r²SCAN runs of the wide cell without a guest, in VASP, 2 runs (132 atoms): 3,491 to 4,060 s each on 32 vCPUs (AMD EPYC).", "r²SCAN relaxation and single point of a guest at one site, in VASP, 5 runs (132 atoms): 4,302 to 8,575 s each on 32 vCPUs (AMD EPYC).", "PBEsol search for the perfect crystal's volume, in VASP (1 atoms): 50 s on 16 vCPUs (AMD EPYC).", "PBEsol single points on r²SCAN's structures, in VASP, 3 runs (132 atoms): 2,985 to 4,824 s each on 32 vCPUs (AMD EPYC).", "RPBE search for the perfect crystal's volume, in VASP (1 atoms): 55 s on 16 vCPUs (AMD EPYC).", "RPBE single points on r²SCAN's structures, in VASP, 3 runs (132 atoms): 1,934 to 3,846 s each on 32 vCPUs (AMD EPYC, Intel Xeon)."]}